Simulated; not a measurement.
{"formula": "YS", "space_group": "Fm-3m", "property": "electron–phonon coupling and superconductivity", "method": {"name": "Harmonic phonons and their coupling to the electrons by linear response in r²SCAN, without spin–orbit coupling, and then the isotropic Eliashberg equations, with an assumed μ* of 0.13, the conventional value (arXiv:cond-mat/9604124), which we take at the phonons' root mean square energy", "program": "dft", "known_error": "In our tests on 39 superconductors it gave 0.3 to 5.5 times the measured transition temperature, and typically 1.3 times, on 20 its λ was typically 1.5 times the value inferred from experiment, and a few metals that hardly superconduct, or don't, got transitions of up to 12 K."}, "notes": ["The mesh of phonons stands for a supercell 16 Å wide. The electrons' smearing of 0.4 eV, with which the phonons were calculated, can hide a weak charge-density wave. For the sums over the Fermi surface, the phonons and their coupling were interpolated onto a much denser mesh.", "Our own script gets the gap at 0 K, which is Δ and not 2Δ, from the isotropic transition by Mitrović's fit, the coherence length from that gap, and the penetration depth from λ and the plasma energy, as means over directions for a crystal without defects."], "values": {"electron_phonon_coupling_lambda": 0.71, "lambda_by_the_element_that_moves": {"Y": 0.56, "S": 0.15}, "three_lowest_branches_share_of_lambda_percent": 85, "most_strongly_coupled_share_of_the_zone_that_gives_half_of_lambda_percent": 35, "superconducting_temperature_K": 4.4, "superconducting_temperature_at_other_mu_star_K": {"0.10": 5.9, "0.16": 3.2}, "superconducting_temperature_anisotropic_K": 4.9, "superconducting_temperature_by_mcmillans_formula_K": 4.7, "superconducting_temperature_by_allen_and_dynes_formula_K": 4.9, "superconducting_gap_meV": 0.69, "gap_spread_percent": 62, "london_penetration_depth_nm": 37, "coherence_length_nm": 160, "sommerfeld_coefficient_with_phonon_enhancement_mJ_per_K2_per_mol_of_formula_units": 3.6, "states_of_both_spins_at_fermi_level_per_eV_per_atom": 0.45, "plasma_energy_eV": 6.9, "root_mean_square_fermi_speed_1e6_m_per_s": 0.92, "coupling_weighted_logarithmic_mean_phonon_energy_meV": 15, "coupling_weighted_root_mean_square_phonon_energy_meV": 18, "lambda_times_mean_square_phonon_energy_meV2": 230, "phonon_energy_below_which_half_of_lambda_lies_meV": 13, "highest_phonon_energy_meV": 37}, "measured": ["Measured: Sommerfeld coefficient 1.5 mJ/(K²·mol of atoms) (single crystal, low-temperature specific heat).", "Measured: Sommerfeld coefficient 1.5 mJ/(K²·mol of atoms) (single crystal, uncertainty 0.001, thermal relaxation calorimetry).", "Measured: superconducting temperature 1.9 K (NaCl type, 10% vacancies).", "Measured: superconducting temperature 2.8 K (single crystal, approximate value, low temperature specific heat)."], "structure": {"cell": {"a": 5.526}, "sites": [["Y", "4a", 0, 0, 0], ["S", "4b", 0.5, 0.5, 0.5]], "relaxed_in": "r²SCAN", "starting_structure": "a measured one from the Crystallography Open Database"}, "ground_state": {"method": "r²SCAN", "program": "dft", "energy_above_hull_meV_per_atom": 0, "magnetic_order": "none"}, "notes_on_the_results": {"notes": ["The anisotropic transition temperature is from equations that let the gap vary over the Fermi surface, and follow the density of states away from the Fermi level. At a quarter of that temperature, the middle 90% of the states at the Fermi level have gaps of 0.43 to 0.88 meV, a spread of 62% of their mean.", "With an eighth of the points on the mesh for the Fermi surface, λ comes out within 1%, and the transition 0.1 K higher. The full mesh's density of states is within 3% of the converged one. The phonons' own mesh wasn't refined."]}, "run_times": {"this_property": ["r²SCAN single point (2 atoms, 6×6×6 k-mesh): 4 s on 4 vCPUs (AMD EPYC).", "r²SCAN relaxation, 2 runs (2 atoms, 2 steps): 6 s (13×13×13 k-mesh) and 7 s (17×17×17 k-mesh) on 4 vCPUs (AMD EPYC).", "r²SCAN DFPT electron–phonon coupling with its ground state, Boltzmann resistivity and Eliashberg equations (2 atoms, 12×12×12 k-mesh, 4×4×4 q-mesh, 30×30×30 fine k- and q-mesh): 4.8 min on 16 vCPUs (AMD EPYC).", "Together these used 78 vCPU-minutes."]}}